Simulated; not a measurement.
{"formula": "ZrI3", "space_group": "P6_3/mcm", "property": "relaxed structure and ground state", "method": {"name": "PBE+D3", "program": "dft", "in_general": "The crystal is relaxed with density functional theory in a plane-wave PAW code, using PBE+D3, with spin. That is PBE, a GGA functional, with the D3(BJ) correction for dispersion forces. DFT starts from a learned potential's guess (PET-MAD or PET-OMat) where that lies near the starting structure, and from the starting structure too where the guess goes far. A few collinear magnetic orders are tried wherever a moment survives, and the relaxation keeps the starting symmetry unless such an order lowers it. All this is at 0 K, for perfectly ordered crystals, without zero-point energy, spin–orbit coupling or a Hubbard U.", "caveats": ["An early structure has it in P6₃/mcm. This is the later one, in Pmmn, with Zr in pairs."]}, "values": {"volume_Å3_per_atom": 36.56, "density_g_per_cm3": 5.36, "formation_energy_eV_per_atom": -0.943, "band_gap_eV": 0.0, "magnetic_order": "none"}, "structure": {"cell": {"a": 7.221, "c": 6.478}, "sites": [["Zr", "2b", 0, 0, 0], ["I", "6g", 0.3338, 0, 0.25]], "relaxed_in": "PBE+D3", "starting_structure": "a calculated one from the Materials Project", "before_relaxation": {"space_group": "Pmmn", "origin_choice": 2, "cell": {"a": 6.68, "b": 13.194, "c": 7.6}, "sites": [["Zr", "4f", 0.0178, 0.25, 0.2469], ["I", "2a", 0.25, 0.25, 0.9266], ["I", "2b", 0.25, 0.75, 0.4424], ["I", "4e", 0.25, 0.0904, 0.4076], ["I", "4e", 0.25, 0.595, 0.9081]]}}, "notes_on_the_results": {"notes": ["Relaxed ZrI₃: space group P6_3/mcm, 8 atoms in the primitive cell, 36.56 Å³ per atom, 5.36 g/cm³", "The crystal began in space group Pmmn with 16 atoms in the primitive cell, and ended within 0.03 Å of this higher symmetry.", "Neighbours: Zr has 6 I at 2.90 Å and 2 Zr at 3.24 Å [ZrI₆ octahedron]. I has 2 Zr at 2.90 Å (68° apart).", "The strongest bonds, judged by their lengths, form chains, and the shortest contact between those is I–I at 4.03 Å.", "Formation energy: −0.943 eV per atom, from hcp Zr (space group P6_3/mmc) and solid I₂ (space group Cmce).", "Magnetism: no moments. No lower state came from starting with parallel or opposed spins.", "Band gap (PBE+D3): none, so it is a metal. The density of states at the Fermi level, averaged over about 0.1 eV, is 0.43 per eV per atom."]}, "run_times": {"this_calculation": ["The learned potential PET-MAD, first guess at the structure, which DFT may not use (16 atoms): 13 s on 4 vCPUs (AMD EPYC).", "PBE+D3 single point, 26 runs: from 4 s (8 atoms, 80 k-points, spin-polarised, light settings) to 23 s (32 atoms, 16 k-points, spin-polarised, light settings) on 4 vCPUs (AMD EPYC), summing to 4.5 min.", "PBE+D3 relaxation, 4 runs: from 11 s (16 atoms, 36 k-points, 8 steps) to 17 s (16 atoms, 90 k-points, 5 steps) on 16 vCPUs, summing to 55 s.", "PBE+D3 relaxation (8 atoms, 150 k-points, 5 steps): 9 s on 4 vCPUs (AMD EPYC).", "PBE+D3 single point with band energies (8 atoms, 6×6×6 k-mesh, bands at 84 k-points): 11 s on 4 vCPUs (AMD EPYC).", "s-dftd3, D3 dispersion energies at several volumes (8 atoms): 2 s on 4 vCPUs (AMD EPYC).", "Together these used 35 vCPU-minutes."]}}